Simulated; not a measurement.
{"formula": "Na2MnBr2Cl2", "space_group": "Cmmm", "property": "magnetic ground state among collinear orders", "method": {"name": "r²SCAN+U+rVV10 (U = 1.7 eV on Mn)", "program": "dft", "known_error": "On oxides and halides with a U in our tests, it told rightly whether a magnet has a net moment or is an antiferromagnet in 158 of 184, missed measured ordered moments by 0.3 μB on average, and gave an order to 10 of 11 that really have none. Its competing phases and elements may have used any of our builds. Put on one zero, their energies agreed within 0.13 meV per atom in nine of ten, but about one magnetic run in fifty ended in another state."}, "notes": ["The moments are spins alone, and a site's is that within a sphere whose radius is about 0.4 of its atom's shortest bond.", "In our tests on five chlorides and bromides, the gap in r²SCAN with a U was up to 1.5 eV too narrow."], "caution": "Some of these results are doubtful; see the notes after them.", "structure": {"cell": {"a": 7.773, "b": 11.631, "c": 3.884}, "sites": [["Na", "4e", 0.25, 0.25, 0], ["Mn", "2c", 0.5, 0, 0.5], ["Br", "4g", 0.2567, 0, 0], ["Cl", "4j", 0, 0.2797, 0.5]], "relaxed_in": "r²SCAN+U+rVV10 (U = 1.7 eV on Mn)", "starting_structure": "a calculated one, made by putting other elements into a structure from the Materials Project or the Crystallography Open Database and relaxing it with the learned potential PET-OMat"}, "values": {"magnetic_order": "antiferromagnetic", "kind_of_order_is_decided_in_this_method": true, "net_moment_μB_per_formula_unit": 0.0, "site_moments_μB": {"Mn": [4.51, -4.51], "Br": [0.04, -0.04]}, "list_of_orders": [{"order": "the ground state's order (spins opposed in none of the Mn–Mn pairs at 3.88 Å and half at 6.99 Å)", "energy_meV_per_magnetic_atom": -0.6}, {"order": "spins opposed in none of the Mn–Mn pairs at 3.88 Å and all at 6.99 Å", "energy_meV_per_magnetic_atom": -0.4}, {"order": "parallel spins", "energy_meV_per_magnetic_atom": 0}, {"order": "spins opposed in all of the Mn–Mn pairs at 3.88 Å and none at 6.99 Å", "energy_meV_per_magnetic_atom": 0.7}]}, "ground_state": {"method": "r²SCAN+U+rVV10", "program": "dft", "energy_above_hull_meV_per_atom": 1}, "notes_on_the_results": {"notes": ["By their coarse meshes of k-points, the list's energies can be several meV off.", "Spins are parallel out to 3.88 Å, and opposed in half of the Mn–Mn pairs at 6.99 Å and in half at 7.77 Å. The spins form alternating (110) layers, 6.5 Å apart.", "This is the lowest state found from six collinear starts. The list's distances and energies, per Mn, are from rougher runs with fewer k-points, on the structure relaxed from parallel spins. With the full k-points, and relaxed only where that promised a gain, this state lies 0.6 meV per Mn below parallel spins. Relaxing this order promised next to no gain, so its structure is the one to which the parallel start relaxed. The list leaves out further states, from +0.7 up."]}}